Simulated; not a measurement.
{"formula": "Sc6Cu5", "space_group": "Immm", "property": "Bader charges", "method": {"name": "r²SCAN, with Bader's analysis of the density", "program": "our DFT code", "known_error": "In our tests on over 100 crystals, our DFT code's and VASP's mean charges of an element differed by 0.01 e in the median, and by about 0.3 e at most, in perchlorates, where our DFT code's match a calculation with all the electrons."}, "notes": ["Sites are numbered by element in the order of the structure's list, and are given only where an element's atoms differ by 0.05 e or more.", "A Bader charge is not an oxidation state: in a salt it's usually smaller, and in an alloy it also counts how the atoms share the space.", "Our own script averages the atoms' charges, and gives any maximum of the density on a bond between two like atoms of a non-metal or metalloid to those atoms.", "Electrons between the atoms, as in an electride, count as an atom's unless the density has a maximum there."], "values": {"mean_charges_e": {"Sc": 1.42, "Cu": -1.7}, "charges_of_unlike_sites_e": {"Sc1": 1.36, "Sc2": 1.44, "Cu1": -1.97, "Cu2": -1.44, "Cu3": -1.82}, "mean_basin_volumes_Å3": {"Sc": 12.8, "Cu": 24.4}}, "structure": {"cell": {"a": 4.515, "b": 6.481, "c": 13.6}, "sites": [["Sc", "4g", 0, 0.2514, 0], ["Sc", "8l", 0, 0.247, 0.3378], ["Cu", "2b", 0, 0.5, 0.5], ["Cu", "4i", 0, 0, 0.1727], ["Cu", "4j", 0.5, 0, 0.3211]], "relaxed_in": "r²SCAN", "starting_structure": "a calculated one from the Alexandria database"}, "ground_state": {"method": "r²SCAN", "program": "our DFT code", "energy_above_hull_meV_per_atom": 66, "magnetic_order": "none"}, "run_times": {"this_property": ["Our DFT code, r²SCAN single point with Bader charges (11 atoms, 480 k-points): 88 s on 4 vCPUs (Intel Xeon)."]}}